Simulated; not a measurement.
{"material": "amorphous Ta₂O₅", "defect": "Br in place of O", "method": "These results are calculated by density functional theory, in the hybrid HSE06 unless a key names another functional. The film is modelled by 6 periodic cells, with no surface, which were chosen from 8 for a low energy and a wide gap. First the learned potential PET-MAD-S 1.6 quenched them from the melt at about 70 K/ps, with springs to keep hot anions from pairing. r²SCAN then aged each by keeping whichever of over 100 local disturbances lowered it, and r²SCAN+rVV10 relaxed it to zero stress. Plain r²SCAN then relaxed its atoms once more. Each site is a random O atom of a cell. The film only relaxes about the defect, and isn't melted or annealed with it, so an impurity that was there during growth may be bonded otherwise. Our plane-wave PAW DFT code relaxed each charge at fixed volume and spin, first in r²SCAN (500 eV) from distorted starts and from the neighbouring charges' structures, and then in HSE06 (450 eV) from the best of those, at Γ. Spin–orbit coupling and zero-point motion are left out. Charged cells have Kumagai and Oba's correction, and vertical levels that of Gake et al., both in our own code, with the film's dielectric constants from perturbation theory in r²SCAN, at Γ in one to three of its cells.", "known_error": "In our tests, mostly on vacancies, H and main-group guests in oxides and nitrides, a site's thermodynamic level in HSE06 moved by 0.05 eV in VASP at the same structures (root mean square), by 0.2 in a cell four times as large, and by 0.2 with 60% more starts, which moved a mean of six sites by 0.1. Most hardly moved, and a few by 1 eV or more. Those starts moved HSE06's vertical levels by 0.4 eV, and formation energies in both HSE06 and r²SCAN by 0.2, apart from two sites in Si₃N₄. Where we compared them, HSE06's gaps of such cells lay from about 1.5 eV under measured ones (SiO₂ and AlN) to about 1 over (Nb₂O₅), so whether a level near an edge is in a real film's gap isn't settled.", "check_against_measurements": "In HSE06, eleven vertical levels in amorphous oxides were 0.9 eV from measured absorption, photoemission and detrapping energies (root mean square), which misses our bar of 0.6, though an absorption also has the attraction that these leave out. The error in a change was 1.2 eV, against 2.1 for predicting none. HSE06's thermodynamic levels in two silicate glasses failed against redox potentials in melts: under 80% of pairs were in order, and changes were worse than predicting none. A melt compensates each charge and these cells don't, and the errors follow the defect's charge, by about 1 eV for each unit.", "definitions": "A level is the Fermi level at which two relaxed charges are equal in energy, whatever barrier lies between them. A vertical level keeps the atoms of its first charge, and has no attraction between electron and hole. Each method's edges are its own highest filled and lowest empty levels of the same cell with nothing added. They can be tail states, and they and the film's own traps can lie on the miscoordinated atoms that a fast quench leaves. U is the level at which a charge gains an electron less that at which it loses one. It is given only at sites where every carrier is on or beside the defect, so its mean needn't be the difference of the mean levels. A carrier counts as spread if under about half of it lies in a sphere of 15 atoms' volume. So small a cell can't hold a shallow, hydrogen-like state. A state with no unpaired electron is spin-restricted. Each method has its own state of each charge, which is the lowest that it found, except that one with a spread carrier has to be 0.7 eV lower to count, and one with a carrier trapped elsewhere 0.5 eV. Charges that weren't tried can be lower, as the film itself can trap further carriers. A bond is any contact within 0.45 Å of the covalent radii's sum that no third atom bridges at over 80°. Formation energies have the Fermi level at the method's own valence edge, and exchange atoms with solid Br₂ and O₂ molecules. They leave out what the glass itself gained, where undoing the defect shows a gain. An atom's spin or share is that in its Voronoi cell.", "charges_tried": ["+1", "0", "−1"], "site": "6 of 6", "place_angstrom": [2.02, 6.32, 8.67], "bonds_of_the_O_that_was_there_in_r2scan": "Ta at 1.89, Ta at 2.02 Å", "the_host_cells_atoms_by_number_of_bonds_in_r2scan": {"O": {"2": 54, "3": 21}, "Ta": {"4": 1, "5": 9, "6": 18, "7": 2}}, "structure_before_relaxing_made_from_the_r2scan_host": {"lattice_angstrom": [[11.771, -0.259, -0.158], [-0.258, 11.714, 0.072], [-0.147, 0.063, 10.835]], "positions_angstrom": {"O1": [6.88, 5.65, 2.78], "O2": [3.8, 0.93, 8.19], "O3": [10.75, 1.14, 3.87], "O4": [6.19, 8.53, 7.12], "O5": [8.62, 11.17, 3.33], "O6": [0.07, 5.25, 7.31], "O7": [11.25, 5.93, 4.68], "O8": [5.7, 2.17, 9.89], "O9": [7.59, 6.25, 7.73], "O10": [4.79, 5.9, 7.98], "O11": [0.36, 3.97, 9.86], "O12": [8.88, 4.71, 0.42], "O13": [8.34, 9.63, 6.53], "O14": [4.68, 4.22, 3.54], "O15": [10.03, 8.7, 3.91], "O16": [6.92, 3.32, 1.42], "O17": [3.72, 3.0, 0.75], "O18": [0.02, 7.33, 10.18], "O19": [7.99, 8.76, 2.0], "O20": [2.47, 4.02, 6.28], "O21": [2.38, 10.32, 9.46], "O22": [5.54, 10.63, 3.24], "O23": [1.29, 1.76, 7.26], "O24": [2.24, 11.01, 6.67], "O25": [1.93, 5.25, 3.95], "O26": [4.18, 1.75, 5.39], "O27": [5.2, 10.63, 8.81], "O28": [0.22, 9.36, 5.98], "O29": [8.71, 3.28, 3.51], "O30": [5.91, 9.42, 0.52], "O31": [2.63, 3.12, 8.89], "O32": [11.24, 0.87, 9.79], "O33": [4.19, 6.58, 5.5], "O34": [7.0, 7.18, 4.82], "O35": [10.67, 11.43, 1.7], "O36": [6.95, 1.12, 4.34], "O37": [3.32, 9.97, 1.47], "O38": [2.08, 2.46, 3.25], "O39": [4.24, 0.28, 0.14], "O40": [1.94, 1.11, 10.06], "O41": [7.75, 3.27, 7.35], "O42": [1.88, 0.48, 1.67], "O43": [-0.07, 3.37, 5.35], "O44": [5.27, 11.01, 6.23], "O45": [9.28, 1.61, 5.73], "O46": [8.77, 1.92, 9.84], "O47": [9.37, 9.86, 0.3], "O48": [9.12, 7.62, 10.1], "O49": [10.74, 8.2, 1.55], "O50": [4.25, 6.86, 3.08], "O51": [7.81, 0.35, 7.66], "O52": [9.7, 5.87, 2.59], "O53": [6.9, 6.97, 10.6], "O54": [10.74, 9.3, 8.57], "O55": [1.86, 6.74, 6.01], "O56": [1.03, 7.52, 3.08], "O57": [8.87, 1.57, 1.63], "O58": [0.51, 10.06, 0.28], "O59": [6.21, 4.84, 5.71], "O60": [0.43, 10.75, 3.52], "O61": [9.99, 5.4, 8.98], "O62": [2.64, 8.86, 4.65], "O63": [4.86, 3.24, 7.58], "O64": [4.79, 1.31, 2.74], "O65": [1.16, 0.84, 4.98], "O66": [9.68, 7.58, 6.49], "O67": [11.65, 2.16, 1.5], "O68": [6.76, 0.35, 0.83], "O69": [10.55, 11.29, 6.5], "O70": [6.91, 4.48, 9.39], "O71": [3.49, 8.67, 7.61], "O72": [3.15, 11.3, 4.21], "O73": [10.78, 2.15, 7.67], "O74": [7.52, 9.66, 9.23], "Ta75": [7.51, 8.73, 10.9], "Ta76": [8.28, 4.61, 2.24], "Ta77": [7.33, 2.0, 0.21], "Ta78": [5.55, 5.86, 4.2], "Ta79": [9.51, 9.79, 2.37], "Ta80": [8.82, 1.89, 7.7], "Ta81": [6.67, 10.31, 7.66], "Ta82": [0.74, 2.27, 9.05], "Ta83": [7.74, 7.66, 6.42], "Ta84": [3.79, 2.84, 2.63], "Ta85": [1.61, 10.39, 4.97], "Ta86": [8.26, 5.8, 9.72], "Ta87": [5.14, 0.19, 4.53], "Ta88": [2.67, 7.04, 4.08], "Ta89": [10.46, 1.18, 0.57], "Ta90": [0.7, 1.01, 3.05], "Ta91": [11.39, 1.3, 5.82], "Ta92": [3.27, 2.45, 6.86], "Ta93": [0.82, 4.99, 5.5], "Ta94": [3.26, 6.86, 7.36], "Ta95": [0.15, 5.69, 9.08], "Ta96": [8.71, 1.35, 3.82], "Ta97": [3.45, 10.6, 8.03], "Ta98": [10.39, 9.36, 6.75], "Ta99": [3.81, 2.0, 9.96], "Ta100": [5.1, 10.8, 1.44], "Ta101": [10.8, 8.6, 10.43], "Ta102": [10.94, 7.14, 3.25], "Ta103": [6.14, 4.61, 7.6], "Ta104": [2.13, 10.98, 0.42], "Br105": [2.02, 6.32, 8.67]}}, "gap_in_hse06_ev": 4.88, "gap_in_r2scan_ev": 3.79, "levels": [{"charges": "+1/0", "above_valence_edge_in_hse06_ev": null, "below_conduction_edge_in_hse06_ev": null, "notes_on_hse06": ["Here there is no value, as a carrier is spread over the cell at charge 0."]}, {"charges": "0/−1", "above_valence_edge_in_hse06_ev": null, "below_conduction_edge_in_hse06_ev": null, "notes_on_hse06": ["Here there is no value, as a carrier is spread over the cell at charge 0 and −1."]}], "states_in_hse06": [{"charge": "+1", "unpaired_electrons": 0, "lowest_of_the_charges_tried_at_fermi_levels": "throughout the gap", "formation_energy_in_r2scan_ev": -1.2, "correction_included_in_hse06_ev": 0.17, "bonds_of_the_added_Br": "Ta at 2.53 Å", "unpaired_electrons_tried_in_either_method": [0], "starts": {"HSE06": 1, "r²SCAN": 7}, "largest_force_ev_per_angstrom": 0.027, "relaxed_positions_of_atoms_that_moved_over_0.15_angstrom": {"O1": [7.1, 5.57, 2.77], "O2": [3.61, 1.09, 8.25], "O3": [10.89, 1.14, 4.03], "O4": [6.08, 8.61, 7.04], "O5": [8.71, 11.05, 3.51], "O6": [0.33, 5.37, 7.72], "O7": [11.7, 6.11, 4.76], "O8": [5.51, 2.29, 9.9], "O9": [7.59, 6.47, 7.68], "O10": [4.83, 5.85, 7.54], "O11": [-0.09, 3.89, 10.14], "O12": [8.69, 4.97, 0.33], "O14": [4.8, 4.16, 3.44], "O15": [10.28, 8.46, 3.91], "O16": [7.07, 3.18, 1.37], "O17": [3.83, 2.89, 0.99], "O18": [-0.12, 7.21, 10.19], "O20": [2.36, 3.71, 6.35], "O21": [2.16, 10.45, 9.38], "O22": [5.75, 10.52, 3.15], "O23": [1.12, 1.74, 7.54], "O24": [2.41, 11.58, 6.53], "O25": [2.23, 5.28, 4.32], "O26": [4.08, 1.66, 4.88], "O28": [0.41, 9.42, 6.47], "O29": [8.93, 3.0, 3.2], "O31": [2.35, 3.22, 9.31], "O32": [11.01, 0.74, 9.8], "O33": [4.32, 6.94, 5.12], "O35": [10.95, 10.96, 2.21], "O38": [2.12, 2.53, 3.08], "O40": [1.76, 1.12, 10.35], "O41": [7.63, 3.36, 7.09], "O42": [1.98, 0.16, 1.97], "O43": [-0.21, 3.68, 5.68], "O44": [5.53, 11.21, 6.2], "O46": [8.42, 2.27, 9.55], "O47": [9.49, 10.08, 0.45], "O48": [9.01, 7.7, 10.15], "O50": [4.35, 6.64, 2.67], "O52": [9.96, 5.55, 2.64], "O53": [6.65, 7.16, 10.44], "O54": [10.61, 9.39, 8.71], "O55": [2.21, 6.57, 6.68], "O56": [1.1, 6.87, 2.47], "O57": [8.95, 1.18, 1.18], "O59": [6.13, 4.84, 5.5], "O60": [0.77, 11.01, 4.26], "O61": [9.57, 5.28, 8.8], "O62": [2.11, 8.41, 4.39], "O63": [4.67, 2.99, 7.13], "O64": [4.84, 0.95, 2.57], "O65": [1.33, 1.57, 5.18], "O66": [9.67, 7.78, 6.44], "O67": [11.66, 1.58, 1.54], "O68": [6.7, 0.22, 0.56], "O70": [6.6, 4.6, 9.17], "O71": [3.26, 9.26, 6.86], "O72": [3.49, 10.68, 4.4], "O73": [10.64, 2.25, 7.77], "O74": [7.48, 9.84, 9.29], "Ta76": [8.39, 4.48, 2.11], "Ta77": [7.25, 1.91, 0.05], "Ta78": [5.65, 5.91, 4.03], "Ta79": [9.57, 9.61, 2.59], "Ta80": [8.7, 2.02, 7.68], "Ta82": [0.58, 2.27, 9.3], "Ta84": [3.95, 2.63, 2.87], "Ta85": [1.9, 10.06, 5.31], "Ta86": [7.82, 5.91, 9.59], "Ta87": [5.29, 0.02, 4.39], "Ta88": [2.71, 6.86, 3.53], "Ta89": [10.51, 0.36, 0.69], "Ta90": [0.84, 1.03, 3.24], "Ta91": [11.38, 1.5, 5.95], "Ta92": [3.0, 1.97, 6.5], "Ta93": [1.03, 5.06, 5.9], "Ta94": [3.79, 7.33, 7.03], "Ta95": [-0.44, 5.54, 9.34], "Ta96": [8.81, 1.24, 3.91], "Ta97": [3.36, 10.82, 8.09], "Ta98": [10.45, 9.5, 6.88], "Ta99": [3.62, 2.09, 10.14], "Ta102": [11.15, 6.86, 3.14], "Ta103": [5.9, 4.31, 7.31], "Br105": [3.44, 7.57, 9.53]}}, {"charge": "0", "unpaired_electrons": 1, "carriers": "some spread over the cell", "bonds_of_the_added_Br": "Ta at 2.54 Å", "atoms_with_most_spin": [{"atom": "Ta76", "spin": 0.14, "from_the_added_atom_angstrom": 6.6, "bonds": "O at 1.82, O at 1.89, O at 1.91, O at 1.97, O at 2.01 Å"}], "other_minima": [{"uncorrected_energy_over_this_in_hse06_ev": 0.26, "unpaired_electrons": 1}], "unpaired_electrons_tried_in_either_method": [1], "starts": {"HSE06": 5, "r²SCAN": 11}, "largest_force_ev_per_angstrom": 0.023, "relaxed_positions_of_atoms_that_moved_over_0.15_angstrom": {"O1": [7.09, 5.59, 2.76], "O2": [3.62, 1.08, 8.26], "O3": [10.9, 1.16, 4.01], "O4": [6.05, 8.58, 7.04], "O5": [8.74, 11.02, 3.52], "O6": [0.36, 5.4, 7.73], "O7": [11.72, 6.08, 4.75], "O8": [5.52, 2.29, 9.92], "O9": [7.58, 6.45, 7.67], "O10": [4.84, 5.83, 7.53], "O11": [-0.08, 3.89, 10.15], "O12": [8.71, 4.94, 0.31], "O14": [4.81, 4.15, 3.44], "O15": [10.33, 8.47, 3.91], "O16": [7.09, 3.17, 1.39], "O17": [3.83, 2.89, 1.0], "O18": [-0.12, 7.21, 10.19], "O20": [2.37, 3.7, 6.35], "O21": [2.16, 10.45, 9.37], "O22": [5.76, 10.51, 3.16], "O23": [1.12, 1.73, 7.55], "O24": [2.42, 11.58, 6.54], "O25": [2.26, 5.27, 4.33], "O26": [4.1, 1.66, 4.89], "O28": [0.41, 9.41, 6.47], "O29": [8.92, 3.03, 3.24], "O31": [2.36, 3.22, 9.32], "O32": [11.02, 0.75, 9.82], "O33": [4.34, 6.95, 5.11], "O35": [10.97, 10.96, 2.2], "O37": [3.38, 9.85, 1.39], "O38": [2.13, 2.54, 3.1], "O40": [1.77, 1.12, 10.35], "O41": [7.64, 3.33, 7.11], "O42": [2.0, 0.16, 1.97], "O43": [-0.2, 3.68, 5.72], "O44": [5.51, 11.2, 6.22], "O46": [8.44, 2.22, 9.57], "O47": [9.5, 10.08, 0.44], "O50": [4.36, 6.63, 2.67], "O52": [9.97, 5.58, 2.64], "O53": [6.66, 7.13, 10.46], "O54": [10.6, 9.39, 8.69], "O55": [2.25, 6.58, 6.67], "O56": [1.13, 6.87, 2.46], "O57": [8.95, 1.17, 1.27], "O59": [6.15, 4.84, 5.5], "O60": [0.78, 11.01, 4.27], "O61": [9.59, 5.28, 8.78], "O62": [2.1, 8.4, 4.38], "O63": [4.69, 2.98, 7.14], "O64": [4.86, 0.95, 2.58], "O65": [1.34, 1.56, 5.19], "O66": [9.67, 7.78, 6.44], "O67": [11.68, 1.58, 1.54], "O68": [6.71, 0.22, 0.57], "O70": [6.6, 4.59, 9.17], "O71": [3.26, 9.26, 6.87], "O72": [3.5, 10.68, 4.4], "O73": [10.65, 2.24, 7.79], "O74": [7.47, 9.8, 9.29], "Ta76": [8.41, 4.5, 2.13], "Ta77": [7.26, 1.91, 0.07], "Ta78": [5.67, 5.9, 4.03], "Ta79": [9.58, 9.6, 2.58], "Ta82": [0.58, 2.26, 9.31], "Ta84": [3.95, 2.62, 2.87], "Ta85": [1.91, 10.05, 5.31], "Ta86": [7.84, 5.91, 9.6], "Ta87": [5.3, 0.02, 4.4], "Ta88": [2.73, 6.85, 3.53], "Ta89": [10.51, 0.37, 0.71], "Ta90": [0.85, 1.03, 3.24], "Ta91": [11.39, 1.51, 5.95], "Ta92": [3.01, 1.97, 6.51], "Ta93": [1.05, 5.08, 5.91], "Ta94": [3.83, 7.33, 7.03], "Ta95": [-0.43, 5.54, 9.34], "Ta96": [8.82, 1.24, 3.88], "Ta97": [3.36, 10.82, 8.09], "Ta98": [10.45, 9.5, 6.87], "Ta99": [3.63, 2.09, 10.14], "Ta102": [11.18, 6.88, 3.13], "Ta103": [5.93, 4.3, 7.31], "Br105": [3.46, 7.57, 9.53]}}, {"charge": "−1", "unpaired_electrons": 0, "carriers": "some spread over the cell", "bonds_of_the_added_Br": "Ta at 2.55 Å", "other_minima": [{"uncorrected_energy_over_this_in_hse06_ev": 0.03, "unpaired_electrons": 2}], "unpaired_electrons_tried_in_either_method": [0, 2], "starts": {"HSE06": 2, "r²SCAN": 19}, "largest_force_ev_per_angstrom": 0.031, "relaxed_positions_of_atoms_that_moved_over_0.15_angstrom": {"O1": [7.08, 5.6, 2.73], "O2": [3.62, 1.08, 8.26], "O3": [10.91, 1.2, 4.0], "O4": [6.03, 8.57, 7.04], "O5": [8.75, 11.02, 3.53], "O6": [0.37, 5.44, 7.74], "O7": [11.74, 6.07, 4.74], "O8": [5.52, 2.29, 9.94], "O9": [7.57, 6.45, 7.67], "O10": [4.83, 5.82, 7.51], "O11": [-0.07, 3.91, 10.15], "O12": [8.71, 4.93, 0.31], "O14": [4.81, 4.15, 3.44], "O15": [10.35, 8.48, 3.91], "O16": [7.11, 3.18, 1.4], "O17": [3.82, 2.88, 1.0], "O18": [-0.13, 7.22, 10.19], "O20": [2.38, 3.7, 6.37], "O21": [2.15, 10.44, 9.37], "O22": [5.76, 10.51, 3.16], "O23": [1.11, 1.73, 7.56], "O24": [2.41, 11.58, 6.54], "O25": [2.27, 5.26, 4.32], "O26": [4.11, 1.65, 4.88], "O28": [0.41, 9.41, 6.46], "O29": [8.92, 3.06, 3.26], "O31": [2.35, 3.23, 9.33], "O32": [11.01, 0.76, 9.84], "O33": [4.34, 6.97, 5.1], "O35": [10.98, 10.96, 2.2], "O38": [2.13, 2.54, 3.11], "O40": [1.77, 1.12, 10.35], "O41": [7.63, 3.3, 7.11], "O42": [2.0, 0.17, 1.97], "O43": [-0.19, 3.69, 5.75], "O44": [5.51, 11.2, 6.22], "O46": [8.44, 2.18, 9.59], "O47": [9.5, 10.07, 0.43], "O50": [4.35, 6.62, 2.65], "O52": [9.97, 5.61, 2.64], "O53": [6.65, 7.12, 10.48], "O54": [10.59, 9.38, 8.68], "O55": [2.28, 6.59, 6.66], "O56": [1.14, 6.87, 2.45], "O57": [8.94, 1.17, 1.36], "O59": [6.16, 4.84, 5.49], "O60": [0.77, 11.01, 4.27], "O61": [9.59, 5.29, 8.77], "O62": [2.09, 8.4, 4.37], "O63": [4.69, 2.97, 7.14], "O64": [4.86, 0.95, 2.57], "O65": [1.34, 1.57, 5.19], "O66": [9.65, 7.77, 6.42], "O67": [11.68, 1.59, 1.53], "O68": [6.72, 0.21, 0.57], "O70": [6.6, 4.6, 9.16], "O71": [3.25, 9.27, 6.86], "O72": [3.5, 10.68, 4.4], "O73": [10.65, 2.26, 7.8], "Ta76": [8.42, 4.51, 2.13], "Ta77": [7.26, 1.92, 0.08], "Ta78": [5.67, 5.89, 4.02], "Ta79": [9.58, 9.6, 2.58], "Ta82": [0.57, 2.27, 9.31], "Ta84": [3.95, 2.62, 2.87], "Ta85": [1.92, 10.05, 5.31], "Ta86": [7.85, 5.9, 9.61], "Ta87": [5.3, 0.02, 4.4], "Ta88": [2.73, 6.84, 3.54], "Ta89": [10.5, 0.38, 0.74], "Ta90": [0.85, 1.03, 3.25], "Ta91": [11.38, 1.52, 5.95], "Ta92": [3.0, 1.97, 6.51], "Ta93": [1.06, 5.09, 5.92], "Ta94": [3.86, 7.34, 7.02], "Ta95": [-0.44, 5.55, 9.34], "Ta96": [8.82, 1.25, 3.85], "Ta97": [3.35, 10.82, 8.09], "Ta98": [10.44, 9.5, 6.86], "Ta99": [3.62, 2.08, 10.14], "Ta102": [11.2, 6.89, 3.13], "Ta103": [5.94, 4.28, 7.31], "Br105": [3.47, 7.58, 9.53]}}]}